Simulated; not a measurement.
{"formula": "ScRu2Bi", "space_group": "Fm-3m", "property": "band gap", "method": {"name": "HSE06, without phonons or spin–orbit coupling, but for the values that name the coupling", "program": "dft", "known_error": "In our tests HSE06 closed several narrow gaps, of up to 0.3 eV, and an optical one of 0.75 eV. A zero can also be false where the real crystal has a lower symmetry."}, "caution": "The crystal's structure or ground state is in some doubt; see the notes after the results.", "structure": {"cell": {"a": 6.465}, "sites": [["Sc", "4a", 0, 0, 0], ["Ru", "8c", 0.25, 0.25, 0.25], ["Bi", "4b", 0.5, 0.5, 0.5]], "relaxed_in": "r²SCAN", "starting_structure": "a calculated one from the Alexandria database"}, "values": {"band_gap_eV": 0.0, "band_gap_with_spin_orbit_eV": 0.0}, "ground_state": {"method": "r²SCAN", "program": "dft", "energy_above_hull_meV_per_atom": 103, "band_gap_eV": 0.0, "band_gap_with_spin_orbit_eV": 0.0, "magnetic_order": "none"}, "notes_on_the_results": {"notes": ["The valence and conduction bands overlap, by at least 0.25 eV.", "When HSE06 is made self-consistent with spin–orbit coupling, any gap is still under 0.05 eV.", "The remaining notes are on the crystal's structure and ground state.", "The ground state's bands, in r²SCAN, touch or overlap only slightly, and that functional can close a real gap."]}, "run_times": {"this_property": ["HSE06 single point with band energies (4 atoms, 6×6×6 k-mesh, bands at 3 k-points): 8 s on 16 vCPUs (AMD EPYC).", "HSE06+SOC single point with band energies (4 atoms, 6×6×6 k-mesh, bands at 2 k-points): 55 s on 16 vCPUs (AMD EPYC).", "Together these used 17 vCPU-minutes."]}}